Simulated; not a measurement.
{"property": "adsorption energy", "adsorbate": "Sn(NMe2)4", "adsorbate_name": "tetrakis(dimethylamido)tin", "adsorbate_formula": "C8H24N4Sn", "surface": "bare bixbyite Y₂O₃(111)", "series": ["Adsorption of the compounds M(NMe2)4 on bare bixbyite Y₂O₃(111), changing the central atom M", "Adsorption of Sn(NMe2)4 on bare oxides, changing the oxide", "Adsorption of Sn(NMe2)4 on bixbyite Y₂O₃(111), changing how the surface is ended"], "definition": "The energy of the slab with one adsorbate, less those of the relaxed clean slab and the free adsorbate, so that a negative one means binding. It has no zero-point, thermal or spin–orbit term.", "method": "Plane-wave PAW DFT, with a dipole correction and Gaussian smearing of 0.01 eV, extrapolated to none. r²SCAN+rVV10 relaxed the slabs at a cutoff of 570 eV with the Γ point. rev-vdW-DF2, RPBE-D3, HSE06-D3 and ωB97M-V are self-consistent single points on those structures, at 510 eV (570 for ωB97M-V). D3 is the dftd3 library's, with zero damping for RPBE and Becke–Johnson damping for HSE06. The free adsorbate is in a box, at Γ, relaxed from a conformer that the learned potential OrbMol chose. The DFT code's cutoffs are the middle of a smooth edge, and its single points have its search for lower electronic states. The slab's runs have no spin, and that with the adsorbate was tested for a magnetic state.", "slab": "The slab was cut from the bulk crystal, with 3 trilayers, of which the lowest is held. Its back is bare and relaxed. Its cell has 72 O and 48 Y, and one adsorbate on one side, which is 0.52 per nm².", "search": "The learned potential PET-MAD with D3 and another learned potential proposed poses from 240 starts and 48 further moves. DFT took a few steps in 10 trials, and went on to relax 4. The search was for the whole molecule, and didn't look for its reactions, whose products may lie much lower. Starts were put in contact, so a barrier may lie between the gas and a structure here.", "known_errors": "Against 25 measured energies of small molecules on bare MgO, TiO₂ and ZnO, r²SCAN+rVV10 passed our check. It missed them by 0.12 eV on average (20% of their mean), always binding too strongly, and changes between like cases by 0.08 eV (23%). The other methods' errors in the energies were 9% in rev-vdW-DF2, 17% in RPBE-D3, 24% in HSE06-D3 and 19% in ωB97M-V. None of those adsorbates had Sn, so this case counts as unchecked. In 76 adsorptions of molecules on silicon and, less often, its oxide and nitride, mostly weak ones, the mean differences from our values corrected to CCSD(T) were 8% (0.05 eV) for r²SCAN+rVV10, 10% for rev-vdW-DF2, 12% for ωB97M-V, 15% for RPBE-D3 and 17% for HSE06-D3. In 70 random cases, two searches that were at least as thorough as this one differed by over 0.05 eV in five (by up to 1.2 eV, or about 50%), and in a sixth only one of them found a minimum with the molecule whole. So a lower structure is missed in a few per cent or more. In 25 cases, 1.3 to 2 times the area moved the energy by 0.02 eV on average (1%), and 0.19 at most. In 27 cases on nine crystalline faces, a slab half as thick again moved it by 0.01 eV on average (1%) and 0.08 at most, but on rutile TiO₂(110) the thickness moved it by up to 0.3 eV (12%).", "adsorption_energy_eV": {"r²SCAN+rVV10": -2.87, "rev-vdW-DF2": -2.39, "RPBE-D3": -2.46, "HSE06-D3": -3.07, "ωB97M-V": -2.95}, "agreement": "The 5 functionals agree on the sign. They span 0.68 eV, or 24% of r²SCAN+rVV10's value.", "log10_of_the_desorption_rate_per_s": {"about": "Only an estimate, which takes the binding energy for the barrier. Its prefactor of 1e16 per second is assumed, and could be off by two or three powers of ten. Each 0.1 eV of error in the energy is about another, and r²SCAN+rVV10 mostly binds too strongly, so the true rate is probably higher, and may lie outside the range. A reaction may come first.", "150 °C": {"r²SCAN+rVV10": -18, "range_over_the_functionals": [-21, -12]}, "300 °C": {"r²SCAN+rVV10": -9, "range_over_the_functionals": [-11, -5]}}, "in_r²SCAN+rVV10": {"geometry": {"about": "A bond here is a distance within 0.4 Å of the sum of two covalent radii, or 0.3 Å with H.", "binding": "2 of its N are each bonded to 1 Y of the surface; its Sn is bonded to 1 O of the surface.", "bonds_to_the_surface": {"adsorbate N (which had bonds to 2 C and 1 Sn) to surface Y (which had bonds to 5 O)": {"ang": [2.45, 2.47], "bond_index_ICOBI": [0.32, 0.33]}, "adsorbate Sn (which had bonds to 4 N) to surface O (which had bonds to 3 Y)": {"ang": [2.1], "bond_index_ICOBI": [0.54]}}, "height_of_its_lowest_N_over_the_outermost_O_ang": 1.17, "its_most_changed_bonds_free_and_adsorbed_ang": {"Sn–N": [[2.033, 2.234], [2.033, 2.209], [2.033, 2.087], [2.033, 2.02]], "C–N": [[1.451, 1.43], [1.45, 1.465], [1.451, 1.46], [1.451, 1.446]], "C–H": [[1.098, 1.115], [1.102, 1.112], [1.091, 1.1], [1.091, 1.099]]}, "largest_move_in_the_slab_but_for_H_ang": {"O": 0.41}, "shortest_distance_to_its_periodic_images_ang": 6.86}, "parts_of_the_energy_eV": {"straining_the_slab": 0.79, "straining_the_adsorbate": 1.99, "joining_the_two_in_those_shapes": -5.65}, "rVV10's_term_within_the_whole_eV": -0.95, "bader_charges_e": {"net_on_the_adsorbate's_atoms": -0.18, "at_its_closest_bonds_before_and_after": {"adsorbate N (which had bonds to 2 C and 1 Sn)": [-1.24, -1.23], "surface Y (which had bonds to 5 O)": [2.19, 2.21], "adsorbate Sn (which had bonds to 4 N)": [2.14, 2.23], "surface O (which had bonds to 3 Y)": [-1.46, -1.41]}}, "dipole_of_the_free_adsorbate_debye": 0.0, "shift_of_the_vacuum_level_on_adsorption_eV": -0.11, "other_relaxed_structures": [{"binding": "2 of its N are each bonded to 1 Y of the surface; its Sn is bonded to 1 O of the surface.", "closest_bonds": ["adsorbate N (which had bonds to 2 C and 1 Sn) to surface Y (which had bonds to 5 O), 2.52 Å", "adsorbate N (which had bonds to 2 C and 1 Sn) to surface Y (which had bonds to 5 O), 2.52 Å"], "energy_from_the_same_zero_eV": -2.84}], "structure": {"about": "In Å, from the slab's nearest atom, with z along the outward normal.", "cell_ang": [[14.966, 0.0, 0.0], [-7.483, 12.961, 0.0], [0.0, 0.0, 32.0]], "adsorbate": ["Sn 0.21 1.08 1.79", "C -2.77 0.82 2.31", "N -1.90 1.64 1.46", "C -2.25 3.04 1.64", "H -3.82 1.02 2.08", "H -2.61 1.02 3.38", "H -2.59 -0.24 2.13", "H -1.69 3.68 0.95", "H -2.06 3.43 2.65", "H -3.33 3.17 1.46", "C 0.92 -0.18 4.45", "N 0.07 -0.28 3.28", "C -0.32 -1.64 2.98", "H 1.34 0.81 4.56", "H 1.75 -0.91 4.43", "H 0.34 -0.40 5.37", "H -0.96 -2.04 3.79", "H -0.89 -1.70 2.05", "H 0.54 -2.31 2.88", "C 0.96 4.10 1.88", "N 0.62 2.94 2.65", "C 0.12 3.27 3.96", "H 1.74 4.71 2.38", "H 1.38 3.80 0.91", "H 0.11 4.79 1.71", "H 0.93 3.59 4.63", "H -0.36 2.40 4.43", "H -0.62 4.08 3.95", "C 2.84 -0.37 1.58", "N 2.37 0.97 1.23", "C 3.31 1.91 1.82", "H 2.16 -1.16 1.23", "H 2.99 -0.51 2.65", "H 3.85 -0.54 1.12", "H 3.12 2.93 1.49", "H 4.34 1.67 1.52", "H 3.29 1.92 2.92"], "nearest_atoms_of_the_slab": ["O 0.00 0.00 0.00", "O 1.96 -3.18 0.06", "Y -1.86 1.13 -0.93", "Y 1.76 1.08 -1.16", "Y 0.11 4.81 -1.16", "Y 3.83 -2.39 -0.82", "O -1.62 -2.88 -0.25", "Y -3.96 4.66 -0.81", "O -3.66 -0.09 -0.51", "O 0.03 2.56 -1.26", "O 2.29 5.49 -1.31", "Y 5.82 1.28 -0.99", "O 2.26 -0.99 -1.72", "O -5.74 3.43 -0.26", "O -0.01 6.87 -0.41", "Y 0.35 -2.16 -0.98", "O 3.68 2.10 -1.42", "O 5.99 3.36 -0.41", "O -3.42 2.56 -1.59", "O 5.35 -0.87 -1.59", "O -1.99 5.26 -1.73", "Y 4.17 4.29 -1.21", "Y -5.34 1.35 -0.78", "O 5.77 -3.31 -0.25", "O -3.72 6.65 0.07", "Y -3.66 -2.28 -0.79"]}}, "orbital_levels_from_the_vacuum_eV": {"about": "A thin slab's edges differ from a thick crystal's, and may be those of either face. An empty level within 1.2 eV of the vacuum is left out.", "r²SCAN+rVV10": {"clean_slab_over_the_whole_zone": {"highest_filled": -5.7, "lowest_empty": -2.19}, "free_adsorbate": {"highest_filled": -4.72}, "with_the_adsorbate_on_the_mesh": {"highest_filled": -4.82, "lowest_empty": -2.03, "shares_of_those_on_the_adsorbate": [0.98, 0.03]}}, "HSE06": {"clean_slab_over_the_whole_zone": {"highest_filled": -6.37, "lowest_empty": -1.99}, "free_adsorbate": {"highest_filled": -5.41}, "with_the_adsorbate_on_the_mesh": {"highest_filled": -5.47, "lowest_empty": -1.83, "shares_of_those_on_the_adsorbate": [0.98, 0.02]}}}, "runs_below": "They are those on the slab with its adsorbate, and any that ran out of memory. The references' had like inputs, and are left out with their warnings. The first steps were stopped after six on purpose, which the DFT code can call a failure.", "run_times": ["run in the DFT code that needed more memory, 2 runs: 44 to 322 s each on 8 vCPUs (AMD EPYC).", "relaxations with a learned potential, and not DFT (157 atoms): 57 s on one shared H100.", "search for poses with the learned potential PET-MAD-S 1.6.0 and D3 (157 atoms): 2,350 s on 16 vCPUs (AMD EPYC).", "r²SCAN+rVV10 first steps from several poses in the DFT code, 3 runs (157 atoms): 925 to 1,653 s each on 8 vCPUs (Intel Xeon).", "r²SCAN+rVV10 relaxation, 4 runs (157 atoms): 573 to 1,146 s each on 8 vCPUs (AMD EPYC, Intel Xeon).", "r²SCAN+rVV10 single point, 2 runs (157 atoms): 224 to 747 s each on 16 vCPUs (AMD EPYC, Intel Xeon).", "rev-vdW-DF2 and RPBE single points (157 atoms): 192 s on 8 vCPUs (Intel Xeon).", "HSE06 single point (157 atoms): 1,725 s on 8 vCPUs (Intel Xeon).", "ωB97M-V single point (157 atoms): 1,722 s on 16 vCPUs (AMD EPYC)."]}